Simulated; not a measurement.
{"formula": "MnRh3", "space_group": "Pmmn", "property": "Bader charges", "method": {"name": "r²SCAN, with Bader's analysis of the density", "program": "our DFT code", "known_error": "In our tests on over 100 crystals, our DFT code's and VASP's mean charges of an element differed by 0.01 e in the median, and by about 0.3 e at most, in perchlorates, where our DFT code's match a calculation with all the electrons."}, "notes": ["A Bader charge is not an oxidation state: in a salt it's usually smaller, and in an alloy it also counts how the atoms share the space.", "Our own script averages the atoms' charges, and gives any maximum of the density on a bond between two like atoms of a non-metal or metalloid to those atoms.", "Electrons between the atoms, as in an electride, count as an atom's unless the density has a maximum there.", "The remaining notes are on the crystal's structure and ground state.", "r²SCAN can give a metal moments that are too large, or that the real one lacks, and can choose the wrong order."], "values": {"mean_charges_e": {"Mn": 0.88, "Rh": -0.29}, "mean_basin_volumes_Å3": {"Mn": 9.9, "Rh": 15.0}}, "structure": {"origin_choice": 2, "cell": {"a": 4.357, "b": 5.407, "c": 4.672}, "sites": [["Mn", "2a", 0.25, 0.25, 0.1683], ["Rh", "2b", 0.25, 0.75, 0.1664], ["Rh", "4e", 0.25, 0.0004, 0.6665]], "relaxed_in": "r²SCAN", "starting_structure": "a calculated one from the Alexandria database"}, "ground_state": {"method": "r²SCAN", "program": "our DFT code", "energy_above_hull_meV_per_atom": 31, "magnetic_order": "antiferromagnetic"}, "notes_on_the_results": {"notes": ["The remaining notes are on the crystal's structure and ground state.", "Another structure of this formula, one built by analogy with a form of CrRh₃, in space group Pm-3m, lies 25 meV per atom below the crystal."]}, "run_times": {"this_property": ["Our DFT code, r²SCAN single point with Bader charges (16 atoms, 448 k-points, spin-polarised): 92 s on 16 vCPUs (Intel Xeon)."]}}